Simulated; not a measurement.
{"formula": "CsAgIn2Cl8", "space_group": "R-3", "property": "electric field gradients and quadrupole couplings", "method": {"name": "r²SCAN+rVV10", "program": "dft", "known_error": "In our tests on 74 crystals, 83 quadrupole couplings of various elements lay typically 10% from the measured ones, and within 25% four times in five, though small ones can be far off."}, "notes": ["The gradients are for atoms at rest. Vzz is the tensor's principal value of largest size. A coupling is the size of eQVzz/h, for the isotope's tabulated quadrupole moment Q (Stone, IAEA, INDC(NDS)-0833, 2021). A site's number counts its element's sites in the structure's order.", "Spin–orbit coupling is left out, which can move the gradients at and beside In. In our tests it moved some heavy elements' by next to nothing, and Bi's in Bi₂Se₃ by over half.", "The remaining notes are on the crystal's structure and ground state.", "r²SCAN+rVV10 puts Cu's and Ag's filled d levels too high, so such a compound's gap is typically 1 to 2 eV too narrow, and can close."], "values": {"sites": {"Cs": {"Vzz_1e21_V_per_m2": -1.4, "asymmetry": 0.0, "isotope": "133Cs", "quadrupole_coupling_size_MHz": 0.116, "highest_NQR_line_MHz": 0.025}, "Ag": {"Vzz_1e21_V_per_m2": -0.34, "asymmetry": 0.0}, "In": {"Vzz_1e21_V_per_m2": 1.16, "asymmetry": 0.0, "isotope": "115In", "quadrupole_coupling_size_MHz": 21.6, "highest_NQR_line_MHz": 3.61}, "Cl1": {"Vzz_1e21_V_per_m2": 15.7, "asymmetry": 0.0, "Vzz_axis": "along c (towards a neighbouring In)", "isotope": "35Cl", "quadrupole_coupling_size_MHz": 30.9, "highest_NQR_line_MHz": 15.5}, "Cl2": {"Vzz_1e21_V_per_m2": 16.2, "asymmetry": 0.36, "Vzz_axis": "towards a neighbouring In", "isotope": "35Cl", "quadrupole_coupling_size_MHz": 32.0, "highest_NQR_line_MHz": 16.4}}}, "structure": {"cell": {"a": 6.581, "c": 27.457}, "sites": [["Cs", "3a", 0, 0, 0], ["Ag", "3b", 0, 0, 0.5], ["In", "6c", 0, 0, 0.2466], ["Cl", "6c", 0, 0, 0.3333], ["Cl", "18f", 0.0035, 0.3133, 0.1107]], "relaxed_in": "r²SCAN+rVV10", "starting_structure": "a calculated one from the Alexandria database"}, "ground_state": {"method": "r²SCAN+rVV10", "program": "dft", "energy_above_hull_meV_per_atom": 54, "magnetic_order": "none"}, "notes_on_the_results": {"notes": ["By Löwdin's projections, Cl1's p orbital along the axis of Vzz holds 1.64 electrons, and the two across it 1.89 each on average; Cl2's p orbital along the axis of Vzz holds 1.64 electrons, and the two across it 1.90 each on average. These counts move charge from anions to cations, so they compare only between sites with like neighbours, and to about 0.03 electron. In our tests such counts followed large changes of a gradient, but not always those of about 10%."]}, "run_times": {"this_property": ["r²SCAN+rVV10 single point with electric field gradients (12 atoms, 196 k-points): 11 s on 16 vCPUs (Intel Xeon).", "r²SCAN+rVV10 single point (12 atoms, 196 k-points): 16 s on 16 vCPUs (Intel Xeon).", "Together these used 7.2 vCPU-minutes."]}}